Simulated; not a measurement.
{"formula": "Rh2Te", "space_group": "Pnma", "property": "plasma frequency and Fermi velocity", "method": {"name": "r²SCAN", "program": "The DFT code and BoltzTraP2 26.3.1", "known_error": "In our tests on 28 metals, its plasma frequencies missed the measured ones by 13% in the median and were mostly too high, most of all in the magnets Fe and FeSn, at 1.7 and 2.6 times the measured."}, "notes": ["BoltzTraP2 interpolated the bands from 3150 irreducible k-points. The sums over the Fermi surface are at 300 K, without spin–orbit coupling. The plasma frequency is Drude's, unscreened. All electrons are taken to have one mean free path λ, which isn't calculated. Correlations that make electrons heavier are left out."], "values": {"plasma_frequency_eV": 1.96, "rms_fermi_velocity_1e5_m_per_s": 3.07, "resistivity_times_mean_free_path_1e-16_ohm_m2": 42.2, "lowest_plasma_frequency_eV": 1.59, "highest_plasma_frequency_eV": 2.25, "resistivity_times_mean_free_path_along_best_axis_1e-16_ohm_m2": 29.7, "resistivity_times_mean_free_path_along_worst_axis_1e-16_ohm_m2": 78.4}, "structure": {"cell": {"a": 6.726, "b": 3.835, "c": 7.836}, "sites": [["Rh", "4c", 0.0359, 0.25, 0.1552], ["Rh", "4c", 0.1302, 0.25, 0.5767], ["Te", "4c", 0.2471, 0.25, 0.8783]], "relaxed_in": "r²SCAN", "starting_structure": "a calculated one from the Alexandria database"}, "ground_state": {"method": "r²SCAN", "program": "dft", "energy_above_hull_meV_per_atom": 88, "magnetic_order": "none"}, "notes_on_the_results": {"notes": ["The plasma frequency is 2.25 eV along b, 1.98 along a and 1.59 along c, with a root mean square of 1.96. On their own k-mesh, these sums have 0.26 states per eV and atom at the Fermi level.", "The resistivity times λ is 29.7 × 10⁻¹⁶ Ω m² along b, 40.5 along a and 78.4 along c, with a harmonic mean of 42.2."]}, "run_times": {"this_property": ["r²SCAN single point with band energies, 11 runs (12 atoms, 224 k-points): from 9 s (bands at 184 k-points) to 58 s (bands at 1,050 k-points) on 16 vCPUs, summing to 4.1 min.", "BoltzTraP2, band interpolation and Boltzmann transport, 5 runs (12 atoms, 6 bands): from 2 s (75 irreducible k-points) to 64 s (3,150 irreducible k-points) on 4 vCPUs (AMD EPYC), summing to 79 s.", "Together these used 70 vCPU-minutes."]}}